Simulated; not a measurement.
{"series": "Permittivity and gap: perovskite ATiO₃ with 2 Ga for Ti and 1 O vacancy in 8 formula units, in the lowest arrangement found, stress-free", "what_changes": "A", "about": "These values are gathered from the members' own records, and the series may have further members that aren't given here. A pair of members is compared in the methods that have both. The methods disagree on it if two put it in opposite orders, each by more than any stated margin, and it's otherwise too close to tell if one is within that margin. Signs are counted likewise. A percentage is null where the mean size is within the margin. Agreement between methods doesn't show that they're right.", "quantities": [{"quantity": "1000 over the mean static permittivity"}, {"quantity": "the permittivity between fields of ±1 MV/cm along the most polarisable axis", "methods_and_checks": ["DFT in VASP at 0 K, in small ordered cells, from structures that the learned potential PET-MAD proposed. Each functional has its own relaxations. Of the checks against measurements that bear on such cells, r²SCAN+rVV10 passed none and missed 1, as the members' records say. A doped cell is one arrangement in one shape of cell, either of which can decide the sign of a change."], "agreement": {"margin": 4.1, "all methods": {"on_each_pair's_order": {"agree": 2, "disagree": 0, "too_close_to_tell": 1}}}}, {"quantity": "the gap, in eV", "methods_and_checks": ["DFT in VASP at 0 K, in small ordered cells, from structures that the learned potential PET-MAD proposed. Each functional has its own relaxations, but for the hybrids and any G₀W₀, which are on the r²SCAN+rVV10 structures. Of the checks against measurements that bear on such cells, HSE06 passed 1 and missed none, as the members' records say. A doped cell is one arrangement in one shape of cell, either of which can decide the sign of a change."], "agreement": {"margin": 0.02, "all methods": {"on_each_pair's_order": {"agree": 3, "disagree": 0}}}}]}